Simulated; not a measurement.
{"subject": "A step of wet etching: the Si–N bond of SiH₂(NH₂)–NHSiH₃, attacked in water by H₃O⁺ (hydrolysis), with 3 further water molecules", "context": "The cluster is a free molecule that stands for one site of hydrogen-rich nitride or polysilazane, with no lattice to hold it. The etchant is met in acid baths. Clusters and etchants are crossed systematically, so this needn't be a workable etch, and one step's rate isn't a film's etch rate.", "cluster_smiles": "N[SiH2:1][NH:2][SiH3]", "etchant_smiles": "[OH3+:3]", "numbered_atoms": "1 is the centre, 2 leaves it, and 3 or an atom like it attacks. Protons on N, O, S and halogens are free to move, so the names are of the starting forms.", "total_charge": 1, "method": {"search": "A learned potential (OrbMol-v2), with a correction for the solvent that we fitted to DFT, searched at random for the complexes, intermediates and saddles, with protons passing directly or by way of the other molecules. It kept only paths on which the named etchant breaks the named bond, though a water may bind the centre too, and which leave the cluster's other bonds whole. So an attack by another of the molecules, on another bond or on a capping group may be faster. Most of that search ran on a quicker network that we taught to copy the potential, which then refined the lowest. All structures are closed shells, so no path by way of radicals, or of the solid's own electrons and holes, was searched.", "structures_and_vibrations": "B3LYP-D4 in PySCF, in a C-PCM continuum of water with SMD's radii (but at least 2 Å for metals), then converged the lowest candidates, followed each saddle downhill to both its ends by relaxations in short steps, and gave the vibrations, by differences of its forces. Its basis is def2-SVP on H to F, and def2-TZVP on heavier atoms without the main groups' f functions, with diffuse functions on N, chalcogens and halogens. Every structure, vibration and energy here is from DFT or beyond. ", "energies": "Final energies are single points by PySCF, in the def2-TZVPD basis with density fitting, in SMD's continuum of water at 25 °C, with SMD18's radii for Br and I and at least 2 Å for each metal. Elements past Kr have def2's scalar-relativistic core potentials, and there is no other relativity, no spin–orbit coupling and no counterpoise correction. The second continuum is C-PCM, with 1.2 times the van der Waals radii (1.32 Å for H, and at least 2.4 Å for metals) and no surface tensions. The values in a vacuum are on the same structures. There most ions with two or more negative charges don't bind their last electrons, which only the basis holds in. CCSD(T) is a composite estimate of its basis limit in a vacuum, with ωB97M-V's solvation energy added: Hartree–Fock in quadruple zeta, MP2's correlation extrapolated from triple and quadruple zeta (both by PySCF), and Psi4's DLPNO-CCSD(T) less its local MP2 in triple zeta, with its normal cut-offs, but for a tight one on pairs and looser ones on triples. The bases are jun-cc-pV(n+d)Z for H, B to F and Al to Cl, cc-pwCVnZ for the d block, and aug-cc-pwCVnZ less its highest diffuse shell for the heavier p block, with core potentials from Cu on. The d block's outer cores and the heavier p block's d shells are correlated, and other cores are frozen. On 14 small reactions of ours, the local approximation was 0.014 eV (0.6% of their mean size) from canonical CCSD(T) on average, and at most 0.04 eV (3%), and bound every complex a little too weakly.", "charges_and_bond_orders": "Charges, Wiberg's bond orders (both in intrinsic atomic orbitals) and frontier levels are ωB97M-V's in SMD. Atoms are numbered by their lines in that point's own structure, and angles are in degrees.", "free_energies": "A free energy adds to each method's energy the zero-point and thermal terms of a rigid rotor and harmonic oscillator, with Grimme's free-rotor entropy for soft modes, at 1 mol/L. Each state is the lowest arrangement that was found for it, with no symmetry number or entropy of conformers, so values are for one bond. Changes of conformer and of hydrogen bonds, the moves of protons away from an intermediate's centre or within the reactants' and products' complexes, and a metal's uptake of water are all taken to be fast.", "barriers_and_rates": "The barrier is the largest rise in free energy along the path, from the separate reactants, their complex, or any intermediate that is reached before that rise's top. B3LYP-D4, with estimated thermal terms, judges which minima off the path are so reached. But where such a minimum seemed deep enough to raise the barrier, and its way in lay within about 30 kJ/mol of that top, ωB97M-V at 25 °C settles it for all methods. Every method's barrier is along the path that is lowest by ωB97M-V, which needn't be its own lowest. Rates are Eyring's, with no tunnelling or recrossing. The continuum is that of pure water at 25 °C at every temperature, which is a rough stand-in for a hot or concentrated bath, and its own entropy is counted in the energy. Bringing molecules together costs a gas's entropy here, so a barrier from the separate reactants probably grows too fast with temperature, by roughly 15 kJ/mol in 100 K, and these rates give no reliable activation energy."}, "known_errors": "These calculations missed their check against measurements, in every method. On 31 measured rates of molecules in water, ωB97M-V's barriers are 13 kJ/mol (17%) off on average, which is over a hundredfold in rate. It orders 49 of 53 clearly different pairs of molecules' rates rightly, but its differences are about as far off as the measured ones are large. Against 19 etch rates of Si, Ge and their compounds, each taken as one site's barrier, it's 27 kJ/mol (30%) off, and orders only 16 of 21 clear pairs rightly, so it doesn't predict selectivities. Its 22 activation energies are 30 kJ/mol (51%) too low on average. No molecule tested an oxidation, fluoride's attack on Si, or any bond of Si or Ge but Si–O, and nothing tested HfO₂, ZrO₂, a low-k film or any III–V compound but AlN. For Si–N bonds, ωB97M-V's barriers are 38 kJ/mol (40%) too low on average against six etch rates of silicon nitride, and they wrongly make it faster than silica in dilute HF. Water's own path also runs in such a bath, so a barrier above water's doesn't mean that this etchant slows the step. In our own tests, three new searches in place of the one, with an earlier and less thorough way of following them up, moved 102 barriers by 4 kJ/mol (6%) on average, 13 of them by over 10, and by at most 26. Converging and vibrating the structures again in a triple-zeta basis on every atom moved 21 smaller cases' barriers by 1.2 kJ/mol (1.4%) on average, and by at most 4. The forces leave out the grid's response. Adding it, on a finer grid, moved 34 structures' free energies by 0.3 kJ/mol on average (0.4% of a typical barrier), and by at most 3.", "separate_reactants": {"about": "The zero of every level is the cluster alone at 1 mol/L, and the etchant together with its waters at 1 mol/L, each in the continuum.", "cluster": {"centre": "Si2", "centre's_charge": 1.26, "centre's_neighbours": [{"atoms": "Si2–N3", "group": "NH(Si), which leaves", "length_ang": 1.726, "bond_order": 0.8, "charge": -1.2, "hydrogen_bonds_accepted": 0}, {"atoms": "Si2–N1", "group": "NH₂", "length_ang": 1.717, "bond_order": 0.84, "charge": -1.05, "hydrogen_bonds_accepted": 0, "angle_from_the_leaving_atom": 109}, {"atoms": "Si2–H7", "group": "H", "length_ang": 1.489, "bond_order": 0.87, "charge": -0.21, "angle_from_the_leaving_atom": 105}, {"atoms": "Si2–H8", "group": "H", "length_ang": 1.487, "bond_order": 0.88, "charge": -0.21, "angle_from_the_leaving_atom": 114}], "highest_filled_eV": -9.531, "lowest_empty_eV": 1.018}, "etchant_with_its_waters": {"molecules": "H₃O⁺ + 3 H₂O", "highest_filled_eV": -12.24, "imaginary_modes_counted_as_real_per_cm": ["30i"]}}, "mechanism": "associative: the centre takes a new group, and the bond breaks afterwards", "lowest_path_found": [{"point": "the reactants' complex", "molecules": "Si₂H₉N₂⁺ + 4 H₂O", "free_energy_at_25_C_kJ_per_mol": {"ωB97M-V": -7.5, "PBE0-D3(BJ)": -10.8, "r²SCAN-D4": -5.9, "LC-ωPBE-D3(BJ)": -7.9, "CCSD(T)": -9.3, "ωB97M-V in C-PCM": -14.0}, "energy_without_thermal_terms_by_ωB97M-V_kJ_per_mol": -74.7, "centre": "Si2", "centre's_charge": 1.25, "centre's_neighbours": [{"atoms": "Si2–N3", "group": "NH(Si), which leaves", "length_ang": 1.695, "bond_order": 0.9, "charge": -1.19, "hydrogen_bonds_accepted": 0}, {"atoms": "Si2–N1", "group": "NH₃", "length_ang": 1.838, "bond_order": 0.59, "charge": -0.8, "hydrogen_bonds_accepted": 0, "angle_from_the_leaving_atom": 109}, {"atoms": "Si2–H11", "group": "H", "length_ang": 1.472, "bond_order": 0.93, "charge": -0.14, "angle_from_the_leaving_atom": 112}, {"atoms": "Si2–H12", "group": "H", "length_ang": 1.474, "bond_order": 0.92, "charge": -0.15, "angle_from_the_leaving_atom": 113}]}, {"point": "held point 1", "what": "No lower saddle was found for this part, in which Si2–O8 forms. In its place this is the structure relaxed with Si2–O8 held apart, from which DFT falls to the bonded side when it's let go.", "force_left_on_that_bond_eV_per_ang": 0.05, "free_energy_at_25_C_kJ_per_mol": {"ωB97M-V": 0.0, "PBE0-D3(BJ)": 1.7, "r²SCAN-D4": 3.9, "LC-ωPBE-D3(BJ)": -0.3, "CCSD(T)": -2.8, "ωB97M-V in C-PCM": -1.1}, "energy_without_thermal_terms_by_ωB97M-V_kJ_per_mol": -59.8, "centre": "Si2", "centre's_charge": 1.25, "centre's_neighbours": [{"atoms": "Si2–N3", "group": "NH(Si), which leaves", "length_ang": 1.695, "bond_order": 0.89, "charge": -1.18, "hydrogen_bonds_accepted": 0}, {"atoms": "Si2–N1", "group": "NH₃", "length_ang": 1.851, "bond_order": 0.58, "charge": -0.79, "hydrogen_bonds_accepted": 0, "angle_from_the_leaving_atom": 107}, {"atoms": "Si2–O8", "group": "OH₂", "length_ang": 3.368, "bond_order": 0, "charge": -0.83, "hydrogen_bonds_accepted": 0, "angle_from_the_leaving_atom": 77}, {"atoms": "Si2–H11", "group": "H", "length_ang": 1.47, "bond_order": 0.93, "charge": -0.14, "angle_from_the_leaving_atom": 112}, {"atoms": "Si2–H12", "group": "H", "length_ang": 1.472, "bond_order": 0.92, "charge": -0.15, "angle_from_the_leaving_atom": 115}], "other_imaginary_modes_counted_as_real_per_cm": ["29i"]}, {"point": "intermediate 1", "what": "an adduct", "molecules": "Si₂H₁₁N₂O⁺ + 3 H₂O", "free_energy_at_25_C_kJ_per_mol": {"ωB97M-V": -18.9, "PBE0-D3(BJ)": -20.0, "r²SCAN-D4": -20.2, "LC-ωPBE-D3(BJ)": -21.7, "CCSD(T)": -18.6, "ωB97M-V in C-PCM": -24.5}, "energy_without_thermal_terms_by_ωB97M-V_kJ_per_mol": -94.6, "centre": "Si2", "centre's_charge": 1.24, "centre's_neighbours": [{"atoms": "Si2–N3", "group": "NH(Si), which leaves", "length_ang": 1.744, "bond_order": 0.78, "charge": -1.17, "hydrogen_bonds_accepted": 1}, {"atoms": "Si2–N1", "group": "NH₃", "length_ang": 1.992, "bond_order": 0.45, "charge": -0.76, "hydrogen_bonds_accepted": 0, "angle_from_the_leaving_atom": 92}, {"atoms": "Si2–O8", "group": "OH₂", "length_ang": 1.907, "bond_order": 0.4, "charge": -0.71, "hydrogen_bonds_accepted": 0, "angle_from_the_leaving_atom": 89}, {"atoms": "Si2–H11", "group": "H", "length_ang": 1.477, "bond_order": 0.88, "charge": -0.19, "angle_from_the_leaving_atom": 122}, {"atoms": "Si2–H12", "group": "H", "length_ang": 1.477, "bond_order": 0.88, "charge": -0.2, "angle_from_the_leaving_atom": 119}]}, {"point": "saddle 1", "what": "Between the two ends of its descents, H22 moves from O8 to O5.", "unstable_mode_per_cm": "525i", "that_mode_mostly_changes": ["O8–H22", "O5–H22"], "free_energy_at_25_C_kJ_per_mol": {"ωB97M-V": -10.2, "PBE0-D3(BJ)": -15.8, "r²SCAN-D4": -18.6, "LC-ωPBE-D3(BJ)": -14.9, "CCSD(T)": -7.1, "ωB97M-V in C-PCM": -12.8}, "energy_without_thermal_terms_by_ωB97M-V_kJ_per_mol": -81.5, "note": "By ωB97M-V, with the thermal terms, it lies under a neighbouring minimum, and so is no barrier from that side.", "centre": "Si2", "centre's_charge": 1.25, "centre's_neighbours": [{"atoms": "Si2–N3", "group": "NH(Si), which leaves", "length_ang": 1.75, "bond_order": 0.76, "charge": -1.17, "hydrogen_bonds_accepted": 1}, {"atoms": "Si2–N1", "group": "NH₃", "length_ang": 2.031, "bond_order": 0.42, "charge": -0.77, "hydrogen_bonds_accepted": 0, "angle_from_the_leaving_atom": 91}, {"atoms": "Si2–O8", "group": "OH", "length_ang": 1.84, "bond_order": 0.46, "charge": -0.79, "hydrogen_bonds_accepted": 1, "angle_from_the_leaving_atom": 90}, {"atoms": "Si2–H11", "group": "H", "length_ang": 1.481, "bond_order": 0.87, "charge": -0.2, "angle_from_the_leaving_atom": 122}, {"atoms": "Si2–H12", "group": "H", "length_ang": 1.481, "bond_order": 0.87, "charge": -0.21, "angle_from_the_leaving_atom": 119}], "other_changing_bonds": [{"atoms": "O5–H22", "length_ang": 1.176, "bond_order": 0.45}, {"atoms": "O8–H22", "length_ang": 1.246, "bond_order": 0.39}]}, {"point": "intermediate 2", "what": "an adduct", "molecules": "Si₂H₁₀N₂O + H₃O⁺ + 2 H₂O", "free_energy_at_25_C_kJ_per_mol": {"ωB97M-V": -6.0, "PBE0-D3(BJ)": -11.2, "r²SCAN-D4": -13.7, "LC-ωPBE-D3(BJ)": -9.5, "CCSD(T)": -3.1, "ωB97M-V in C-PCM": -7.6}, "energy_without_thermal_terms_by_ωB97M-V_kJ_per_mol": -82.2, "centre": "Si2", "centre's_charge": 1.25, "centre's_neighbours": [{"atoms": "Si2–N3", "group": "NH(Si), which leaves", "length_ang": 1.755, "bond_order": 0.75, "charge": -1.17, "hydrogen_bonds_accepted": 1}, {"atoms": "Si2–N1", "group": "NH₃", "length_ang": 2.064, "bond_order": 0.4, "charge": -0.77, "hydrogen_bonds_accepted": 0, "angle_from_the_leaving_atom": 90}, {"atoms": "Si2–O8", "group": "OH", "length_ang": 1.8, "bond_order": 0.51, "charge": -0.84, "hydrogen_bonds_accepted": 1, "angle_from_the_leaving_atom": 90}, {"atoms": "Si2–H11", "group": "H", "length_ang": 1.484, "bond_order": 0.87, "charge": -0.21, "angle_from_the_leaving_atom": 122}, {"atoms": "Si2–H12", "group": "H", "length_ang": 1.483, "bond_order": 0.86, "charge": -0.21, "angle_from_the_leaving_atom": 119}]}, {"point": "saddle 2", "what": "Between the two ends of its descents, H23 moves from O6 to N3.", "unstable_mode_per_cm": "885i", "that_mode_mostly_changes": ["N3–H23", "O6–H23"], "free_energy_at_25_C_kJ_per_mol": {"ωB97M-V": 2.2, "PBE0-D3(BJ)": -6.3, "r²SCAN-D4": -9.3, "LC-ωPBE-D3(BJ)": -3.8, "CCSD(T)": 5.9, "ωB97M-V in C-PCM": -1.9}, "energy_without_thermal_terms_by_ωB97M-V_kJ_per_mol": -68.2, "centre": "Si2", "centre's_charge": 1.26, "centre's_neighbours": [{"atoms": "Si2–N3", "group": "NH(Si), which leaves", "length_ang": 1.807, "bond_order": 0.66, "charge": -1.07, "hydrogen_bonds_accepted": 1}, {"atoms": "Si2–N1", "group": "NH₃", "length_ang": 2.087, "bond_order": 0.39, "charge": -0.77, "hydrogen_bonds_accepted": 0, "angle_from_the_leaving_atom": 88}, {"atoms": "Si2–O8", "group": "OH", "length_ang": 1.754, "bond_order": 0.56, "charge": -0.9, "hydrogen_bonds_accepted": 1, "angle_from_the_leaving_atom": 89}, {"atoms": "Si2–H11", "group": "H", "length_ang": 1.481, "bond_order": 0.89, "charge": -0.19, "angle_from_the_leaving_atom": 120}, {"atoms": "Si2–H12", "group": "H", "length_ang": 1.481, "bond_order": 0.88, "charge": -0.2, "angle_from_the_leaving_atom": 117}], "other_changing_bonds": [{"atoms": "N3–H23", "length_ang": 1.342, "bond_order": 0.39}, {"atoms": "O6–H23", "length_ang": 1.188, "bond_order": 0.45}]}, {"point": "intermediate 3", "what": "an adduct", "molecules": "Si₂H₁₁N₂O⁺ + 3 H₂O", "free_energy_at_25_C_kJ_per_mol": {"ωB97M-V": -47.5, "PBE0-D3(BJ)": -48.3, "r²SCAN-D4": -50.6, "LC-ωPBE-D3(BJ)": -49.4, "CCSD(T)": -49.4, "ωB97M-V in C-PCM": -53.9}, "energy_without_thermal_terms_by_ωB97M-V_kJ_per_mol": -128.7, "centre": "Si2", "centre's_charge": 1.28, "centre's_neighbours": [{"atoms": "Si2–N3", "group": "NH₂(Si), which leaves", "length_ang": 2.015, "bond_order": 0.42, "charge": -0.93, "hydrogen_bonds_accepted": 0}, {"atoms": "Si2–N1", "group": "NH₃", "length_ang": 1.988, "bond_order": 0.46, "charge": -0.76, "hydrogen_bonds_accepted": 0, "angle_from_the_leaving_atom": 179}, {"atoms": "Si2–O7", "group": "OH", "length_ang": 1.656, "bond_order": 0.74, "charge": -0.89, "hydrogen_bonds_accepted": 1, "angle_from_the_leaving_atom": 87}, {"atoms": "Si2–H11", "group": "H", "length_ang": 1.478, "bond_order": 0.86, "charge": -0.2, "angle_from_the_leaving_atom": 90}, {"atoms": "Si2–H12", "group": "H", "length_ang": 1.477, "bond_order": 0.87, "charge": -0.2, "angle_from_the_leaving_atom": 90}]}, {"point": "held point 2", "what": "No lower saddle was found for this part, in which Si2–N3 breaks. In its place this is the structure relaxed with Si2–N3 held apart, from which DFT falls to the bonded side when it's let go.", "force_left_on_that_bond_eV_per_ang": 0.12, "free_energy_at_25_C_kJ_per_mol": {"ωB97M-V": -24.3, "PBE0-D3(BJ)": -23.8, "r²SCAN-D4": -24.9, "LC-ωPBE-D3(BJ)": -23.6, "CCSD(T)": -22.7, "ωB97M-V in C-PCM": -28.4}, "energy_without_thermal_terms_by_ωB97M-V_kJ_per_mol": -88.7, "centre": "Si2", "centre's_charge": 1.33, "centre's_neighbours": [{"atoms": "Si2–N3", "group": "NH₂(Si), which leaves", "length_ang": 3.416, "bond_order": 0.04, "charge": -1.03, "hydrogen_bonds_accepted": 0}, {"atoms": "Si2–N1", "group": "NH₃", "length_ang": 1.847, "bond_order": 0.58, "charge": -0.8, "hydrogen_bonds_accepted": 0, "angle_from_the_leaving_atom": 168}, {"atoms": "Si2–O8", "group": "OH", "length_ang": 1.617, "bond_order": 0.85, "charge": -0.92, "hydrogen_bonds_accepted": 0, "angle_from_the_leaving_atom": 83}, {"atoms": "Si2–H11", "group": "H", "length_ang": 1.469, "bond_order": 0.92, "charge": -0.15, "angle_from_the_leaving_atom": 78}, {"atoms": "Si2–H12", "group": "H", "length_ang": 1.471, "bond_order": 0.89, "charge": -0.17, "angle_from_the_leaving_atom": 67}]}, {"point": "the products' complex", "molecules": "SiH₇NO₂ + SiH₆N⁺ + 2 H₂O", "free_energy_at_25_C_kJ_per_mol": {"ωB97M-V": -59.3, "PBE0-D3(BJ)": -60.2, "r²SCAN-D4": -63.3, "LC-ωPBE-D3(BJ)": -60.0, "CCSD(T)": -59.0, "ωB97M-V in C-PCM": -68.0}, "energy_without_thermal_terms_by_ωB97M-V_kJ_per_mol": -139.7, "centre": "Si2", "centre's_charge": 1.33, "centre's_neighbours": [{"atoms": "Si2–N3", "group": "NH₃(Si), which leaves", "length_ang": 4.354, "bond_order": 0, "charge": -0.8, "hydrogen_bonds_accepted": 0}, {"atoms": "Si2–N1", "group": "NH₃", "length_ang": 2.067, "bond_order": 0.38, "charge": -0.77, "hydrogen_bonds_accepted": 0}, {"atoms": "Si2–O7", "group": "OH", "length_ang": 1.752, "bond_order": 0.6, "charge": -0.9, "hydrogen_bonds_accepted": 1}, {"atoms": "Si2–O8", "group": "OH", "length_ang": 1.698, "bond_order": 0.67, "charge": -0.89, "hydrogen_bonds_accepted": 1}, {"atoms": "Si2–H11", "group": "H", "length_ang": 1.484, "bond_order": 0.86, "charge": -0.22}, {"atoms": "Si2–H12", "group": "H", "length_ang": 1.48, "bond_order": 0.85, "charge": -0.23}]}], "net_reaction": {"about": "That bond's reaction with the neutral reagent, between separate molecules in the continuum with no explicit water, each at 1 mol/L but for water, which is pure. Against eight measured equilibria, ωB97M-V's net reactions are 28 kJ/mol (109%) too favourable for the four in which HF replaces a borate's OH, and 6 (47%) off on average for the rest.", "smiles": "N[SiH2]N[SiH3] + O >> N[SiH2]O + N[SiH3]", "free_energy_at_25_C_kJ_per_mol": {"ωB97M-V": -39.9, "PBE0-D3(BJ)": -36.3, "r²SCAN-D4": -41.1, "LC-ωPBE-D3(BJ)": -36.1, "CCSD(T)": -37.4, "ωB97M-V in C-PCM": -43.4}, "energy_without_thermal_terms_by_ωB97M-V_kJ_per_mol": -24.2}, "other_saddles_or_held_points": {"about": "These are the structures' own B3LYP-D4 energies, with no thermal terms, above the reactants' complex. None is on the paths above.", "list": [{"between": ["the products' complex", "an adduct"], "is_a_saddle": true, "energy_kJ_per_mol": 1.2, "changing_bonds_ang": ["Si–N 2.85"]}, {"between": ["intermediate 3", "an adduct"], "is_a_saddle": true, "energy_kJ_per_mol": 1.6, "changing_bonds_ang": ["Si–O 2.73"]}, {"between": ["intermediate 3", "intermediate 1"], "is_a_saddle": true, "energy_kJ_per_mol": 27.7, "changing_bonds_ang": ["N–H 1.49", "O–H 1.48", "O–H 1.05", "O–H 1.10"]}]}, "starts_in_the_search": 10891, "doubts": ["Some of these results are doubtful; see the notes after them."], "series": ["Si–NHSiH₃, with NH₂ or H on the centre, in which what changes is the number of H groups on the centre", "SiH₂(NH₂)–NHSiH₃ with each etchant"], "structures_ang": {"the separate cluster": ["N -1.496 0.924 0.616", "Si -0.442 -0.297 1.202", "N 0.944 -0.371 0.175", "Si 0.992 -0.243 -1.549", "H -1.202 1.899 0.581", "H -2.500 0.853 0.778", "H 0.100 -0.113 2.577", "H -1.268 -1.534 1.195", "H 1.845 -0.466 0.645", "H 2.218 -0.917 -2.048", "H -0.207 -0.897 -2.131", "H 1.016 1.162 -2.040"], "the reactants' complex": ["N -1.221 -1.229 0.966", "Si -2.066 0.165 0.115", "N -0.912 1.038 -0.769", "Si -0.412 0.873 -2.424", "O 2.343 -1.214 -0.215", "O 0.147 -2.613 -1.052", "O 1.138 0.018 1.959", "O 0.723 2.621 1.203", "H -1.830 -1.772 1.591", "H -0.417 -0.870 1.528", "H -3.059 -0.484 -0.758", "H -2.652 0.943 1.220", "H -0.353 1.693 -0.201", "H -0.527 2.168 -3.140", "H -1.300 -0.130 -3.057", "H 1.000 0.423 -2.524", "H -0.800 -1.889 0.264", "H 2.540 -0.517 -0.859", "H 1.970 -0.741 0.567", "H 0.316 -3.563 -0.964", "H 1.001 -2.171 -0.813", "H 1.554 -0.062 2.831", "H 1.043 0.986 1.787", "H 0.263 3.213 1.819", "H 1.512 3.113 0.925"], "held point 1": ["N 1.006 0.731 2.472", "Si -0.142 1.150 1.080", "N 0.627 0.669 -0.352", "Si 1.276 1.621 -1.651", "O -0.072 -2.440 -0.379", "O 1.528 -1.957 1.901", "O -2.022 -0.959 -1.893", "O -2.504 1.712 -1.254", "H 1.883 1.267 2.442", "H 0.595 0.880 3.404", "H -0.316 2.607 1.160", "H -1.331 0.359 1.436", "H -2.326 0.765 -1.457", "H 2.712 1.314 -1.874", "H 1.127 3.045 -1.269", "H 0.552 1.360 -2.920", "H 0.483 -2.890 -1.037", "H 1.263 -0.289 2.397", "H -0.675 -3.132 -0.060", "H 0.983 -2.176 1.112", "H -3.460 1.755 -1.105", "H -1.734 -1.013 -2.817", "H 1.273 -2.608 2.573", "H -1.326 -1.430 -1.388", "H 0.598 -0.342 -0.519"], "intermediate 1": ["N 0.108 0.712 2.892", "Si -0.411 0.357 1.002", "N 1.225 0.568 0.437", "Si 1.691 1.260 -1.100", "O -3.346 0.809 -1.566", "O 1.896 -2.288 -0.054", "O -0.264 -2.274 -1.737", "O -0.948 0.061 -0.803", "H 0.486 1.655 3.039", "H -0.708 0.628 3.509", "H -1.363 1.486 1.059", "H -0.871 -0.988 1.399", "H -0.753 -0.851 -1.203", "H 3.097 1.707 -0.942", "H 0.857 2.428 -1.475", "H 1.632 0.269 -2.199", "H 2.770 -2.360 -0.469", "H 0.809 0.053 3.253", "H -4.025 0.643 -0.892", "H 0.543 -2.420 -1.180", "H -1.872 0.350 -1.078", "H -3.393 1.765 -1.731", "H 1.797 -1.334 0.167", "H -0.878 -2.983 -1.493", "H 1.920 0.748 1.165"], "saddle 1": ["N -0.077 2.042 2.775", "Si -0.833 0.933 1.252", "N 0.638 1.152 0.330", "Si 0.708 1.354 -1.404", "O -0.655 -2.264 -0.531", "O 1.722 -1.606 0.473", "O -0.462 -2.529 -3.164", "O -1.540 -0.046 -0.138", "H 0.118 3.015 2.511", "H -0.749 2.080 3.548", "H -1.953 1.901 1.195", "H -0.916 -0.191 2.213", "H 0.007 -3.327 -3.460", "H 2.000 2.026 -1.694", "H -0.395 2.199 -1.928", "H 0.683 0.060 -2.125", "H 0.274 -2.176 -0.164", "H 0.792 1.661 3.166", "H -0.563 -2.400 -1.521", "H 1.884 -1.881 1.389", "H -2.506 -0.022 -0.216", "H -1.128 -1.201 -0.356", "H 1.485 -0.651 0.528", "H 0.080 -1.790 -3.485", "H 1.385 1.661 0.804"], "intermediate 2": ["N -0.065 2.041 2.785", "Si -0.862 0.935 1.235", "N 0.630 1.146 0.335", "Si 0.697 1.366 -1.396", "O -0.616 -2.271 -0.553", "O 1.692 -1.589 0.445", "O -0.447 -2.552 -3.135", "O -1.560 -0.011 -0.128", "H 0.147 3.010 2.527", "H -0.737 2.084 3.558", "H -1.948 1.947 1.216", "H -0.947 -0.169 2.222", "H -0.010 -3.370 -3.425", "H 1.997 2.024 -1.685", "H -0.394 2.230 -1.913", "H 0.657 0.080 -2.133", "H 0.319 -2.149 -0.174", "H 0.797 1.641 3.173", "H -0.526 -2.405 -1.555", "H 1.851 -1.884 1.356", "H -2.526 0.027 -0.202", "H -1.083 -1.322 -0.393", "H 1.456 -0.633 0.516", "H 0.105 -1.835 -3.489", "H 1.373 1.657 0.814"], "saddle 2": ["N -0.544 1.121 2.416", "Si -1.245 0.248 0.655", "N 0.082 1.109 -0.221", "Si -0.321 1.898 -1.772", "O -0.011 -2.189 -1.989", "O 1.774 -0.694 -0.751", "O 2.296 -1.723 1.633", "O -1.767 -0.443 -0.870", "H -0.606 2.145 2.434", "H -1.115 0.784 3.198", "H -2.511 0.948 0.971", "H -0.884 -1.023 1.324", "H -0.741 -1.599 -1.663", "H 0.654 3.005 -1.920", "H -1.693 2.450 -1.750", "H -0.154 0.942 -2.884", "H 1.229 -1.359 -1.276", "H 0.426 0.876 2.643", "H -0.012 -2.093 -2.954", "H 2.014 -1.133 0.120", "H -2.696 -0.713 -0.911", "H 1.441 -1.917 2.050", "H 1.000 0.169 -0.493", "H 2.773 -2.569 1.642", "H 0.612 1.758 0.368"], "intermediate 3": ["N 0.432 0.871 2.605", "Si -0.949 0.749 1.181", "N -2.356 0.646 -0.258", "Si -1.946 1.455 -1.821", "O -0.015 -2.123 -1.449", "O 2.694 -0.290 0.570", "O 0.131 0.181 0.062", "O 2.707 -2.419 -1.146", "H 1.200 1.511 2.371", "H 0.016 1.221 3.475", "H -1.203 2.200 1.307", "H -1.732 -0.186 2.015", "H -2.573 -0.347 -0.421", "H -1.117 2.632 -1.497", "H -1.224 0.475 -2.652", "H -3.210 1.870 -2.468", "H -0.281 -1.890 -2.351", "H 0.864 -0.033 2.830", "H -3.220 1.038 0.140", "H -0.059 -1.277 -0.946", "H 3.303 0.391 0.244", "H 1.099 0.077 0.288", "H 2.893 -3.277 -0.735", "H 1.732 -2.413 -1.310", "H 2.816 -1.065 -0.036"], "held point 2": ["N -1.092 -1.748 2.014", "Si -1.171 -0.054 1.279", "N -0.709 3.171 0.255", "Si 0.355 2.895 -1.075", "O 0.815 -3.134 0.528", "O -0.334 -0.891 -2.258", "O 2.039 -1.085 -0.891", "O -1.809 -0.235 -0.195", "H -0.806 -1.737 3.003", "H -0.385 -2.342 1.498", "H -2.083 0.686 2.162", "H 0.237 0.368 1.329", "H -0.327 3.526 1.132", "H 1.024 4.110 -1.627", "H -0.433 2.280 -2.170", "H 1.427 1.967 -0.635", "H -1.994 -2.243 1.976", "H 0.576 -0.940 -1.880", "H 1.336 -2.443 0.056", "H 2.168 -0.250 -0.411", "H -0.309 -0.154 -2.889", "H 2.879 -1.248 -1.350", "H -1.617 3.599 0.075", "H -1.248 -0.480 -0.996", "H 1.460 -3.615 1.070"], "the products' complex": ["N 0.925 -1.804 -2.101", "Si 1.489 0.072 -1.444", "N -1.442 0.330 1.765", "Si -0.674 -1.003 2.742", "O 0.364 2.388 1.254", "O -2.174 -0.753 -0.707", "O 1.948 1.634 -0.798", "O -0.077 0.512 -1.928", "H 0.664 -1.817 -3.093", "H 1.694 -2.472 -1.989", "H 2.531 0.003 -2.498", "H 1.675 -0.582 -0.129", "H -0.760 1.112 1.559", "H -1.744 -1.977 3.024", "H 0.391 -1.558 1.889", "H -0.150 -0.369 3.967", "H 0.127 -2.183 -1.581", "H 0.988 2.153 0.515", "H 0.930 2.566 2.021", "H -1.794 -0.030 0.838", "H -3.019 -0.458 -1.078", "H 2.103 2.339 -1.445", "H -2.246 0.757 2.244", "H -0.272 1.450 -1.777", "H -1.478 -0.309 -1.250"]}, "notes_on_the_results": {"doubts": ["The highest point of the climb is held point 2, and no saddle, so the barrier is only a rough one."]}, "run_times": ["search by a learned potential (OrbMol-v2) plus a model of solvation (25 atoms): 644 s on 32 vCPUs (AMD EPYC).", "convergence of saddles, with the descents to their ends, by B3LYP-D4 in C-PCM water, in PySCF, 7 runs (25 atoms): 320 to 621 s each on 8 vCPUs (AMD EPYC, Intel Xeon).", "relaxation of the lowest candidates by B3LYP-D4 in C-PCM water, in PySCF, 5 runs (25 atoms): 220 to 351 s each on 8 vCPUs (AMD EPYC).", "vibrations by B3LYP-D4 in C-PCM water, in PySCF, 9 runs (25 atoms): 462 to 640 s each on 16 vCPUs (AMD EPYC, Intel Xeon).", "def2-TZVPD single points in PySCF, in four functionals in SMD water, and in ωB97M-V also in C-PCM and a vacuum, 17 runs (3 to 25 atoms): 18 to 665 s each on 4 vCPUs (AMD EPYC, Intel Xeon).", "search by a learned potential (OrbMol-v2) plus a model of solvation, 2 runs (12 to 13 atoms): 89 to 310 s each on 16 vCPUs (AMD EPYC).", "relaxation of the lowest candidates by B3LYP-D4 in C-PCM water, in PySCF, 5 runs (3 to 13 atoms): 17 to 159 s each on 4 vCPUs (AMD EPYC).", "vibrations by B3LYP-D4 in C-PCM water, in PySCF, 5 runs (3 to 13 atoms): 7 to 194 s each on 4 vCPUs (AMD EPYC, Intel Xeon).", "search by a learned potential (OrbMol-v2) plus a model of solvation, 3 runs (3 to 8 atoms): 10 to 176 s each on 4 vCPUs (AMD EPYC)."]}